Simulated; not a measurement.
{"formula": "CeRu2Si2", "space_group": "I4/mmm", "property": "the elastic constants, and the bulk, shear and Young's moduli", "method": {"name": "small strains, starting from the crystal as relaxed in r²SCAN+D3", "program": "our DFT code", "run_in": "r²SCAN+D3", "as_run": ["Our DFT code strained the relaxed crystal, in r²SCAN+D3."], "in_general": "The cell is strained slightly along each independent direction, its atoms are relaxed, and the elastic constants are read from the stresses, in the ground state's own method and magnetic order. The moduli are Hill's means for a dense polycrystal at 0 K. They say how a perfect crystal gives at first, and nothing of when it yields or breaks. Our DFT code, VASP or ABINIT gives the forces and stresses, and our own scripts fit the constants to them. Outside our DFT code they also relax the atoms, and they correct VASP's stress for its cutoff."}, "notes": ["Our DFT code strained the relaxed crystal, in r²SCAN+D3."], "caution": "Some of these results are doubtful; see the notes after them.", "values": {"bulk_modulus_in_GPa": null, "shear_modulus_in_GPa": null, "Young's_modulus_in_GPa": null}, "structure": {"cell": {"a": 4.183, "c": 9.642}, "sites": [["Ce", "2a", 0, 0, 0], ["Ru", "4d", 0, 0.5, 0.25], ["Si", "4e", 0, 0, 0.3656]], "relaxed_in": "r²SCAN+D3", "starting_structure": "a measured one from the Crystallography Open Database"}, "notes_on_the_results": {"notes": ["Stiffness: no reliable result. The energy jumps in a strained cell, as it does where the electrons end in another state, so the stresses give no reliable elastic constants.", "A linear fit to the stresses all the same gives, in GPa, C₁₁ = 268, C₁₂ = 135, C₁₃ = 86.1, C₃₃ = 218, C₄₄ = 83.7, C₆₆ = 128 (atoms relaxed under strains of about 2%, x along a and y in the plane of a and b). Hill's mean of those gives a bulk modulus of 150 GPa and a shear modulus of 86.7 GPa. These numbers may be far off, and don't count as results."]}, "run_times": {"this_calculation": ["Our DFT code, r²SCAN+D3 relaxation in a fixed cell for the elastic constants, 5 runs (5 atoms, 16×16×16 k-mesh, spin-polarised): from 97 s (3 steps) to 10 min (4 steps) on 16 vCPUs, summing to 22 min."]}}